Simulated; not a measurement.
{"formula": "Y2Co2O7", "space_group": "R-3", "property": "electric field gradients and quadrupole couplings", "method": {"name": "r²SCAN+U (U = 2.3 eV on Co)", "program": "dft", "known_error": "In our tests on 74 crystals, none a known magnet or with a U, 83 quadrupole couplings lay typically 10% from the measured ones, but small ones can be far off, and in four salts with nearly degenerate d orbitals Fe's Mössbauer splittings were mostly 1.6 to 3 times too large."}, "notes": ["The gradients are for atoms at rest. Vzz is the tensor's principal value of largest size. A coupling is the size of eQVzz/h, for the isotope's tabulated quadrupole moment Q (Stone, IAEA, INDC(NDS)-0833, 2021). A site's number counts its element's sites in the structure's order.", "The remaining notes are on the crystal's structure and ground state.", "In our tests on oxides, the gap in r²SCAN with a U missed measured ones by 0.5 eV on average, and was about as often too wide as too narrow.", "r²SCAN+U can choose the wrong magnetic order, or give one to a crystal that really has none.", "With a U, an order of the d orbitals can distort a crystal far more than it really does."], "caution": "Some of these results are doubtful; see the notes after them.", "values": {"sites": {"Y1": {"Vzz_1e21_V_per_m2": -13.9, "asymmetry": 0.06}, "Y2": {"Vzz_1e21_V_per_m2": -14.3, "asymmetry": 0.12}, "Co1": {"Vzz_1e21_V_per_m2": 12.9, "asymmetry": 0.67, "Vzz_axis": "at 51° to its shortest bond (to O)", "isotope": "59Co", "quadrupole_coupling_size_MHz": 132, "highest_NQR_line_MHz": 26.8}, "Co2": {"Vzz_1e21_V_per_m2": 12.3, "asymmetry": 0.88, "isotope": "59Co", "quadrupole_coupling_size_MHz": 125, "highest_NQR_line_MHz": 24.5}, "O1": {"Vzz_1e21_V_per_m2": -0.056, "asymmetry": 0.77, "isotope": "17O", "quadrupole_coupling_size_MHz": 0.035, "highest_NQR_line_MHz": 0.01}, "O2": {"Vzz_1e21_V_per_m2": 10.2, "asymmetry": 0.79, "isotope": "17O", "quadrupole_coupling_size_MHz": 6.34, "highest_NQR_line_MHz": 1.74}, "O3": {"Vzz_1e21_V_per_m2": 10.3, "asymmetry": 0.8, "isotope": "17O", "quadrupole_coupling_size_MHz": 6.37, "highest_NQR_line_MHz": 1.74}}}, "structure": {"cell": {"a": 6.96, "c": 16.989}, "sites": [["Y", "3a", 0, 0, 0], ["Y", "9d", 0.5, 0, 0.5], ["Co", "3b", 0, 0, 0.5], ["Co", "9e", 0.5, 0, 0], ["O", "6c", 0, 0, 0.1253], ["O", "18f", 0.0629, 0.5285, 0.359], ["O", "18f", 0.0632, 0.5331, 0.1092]], "relaxed_in": "r²SCAN+U (U = 2.3 eV on Co)", "starting_structure": "a calculated one from the Materials Project"}, "ground_state": {"method": "r²SCAN+U", "program": "dft", "energy_above_hull_meV_per_atom": 56, "magnetic_order": "ferrimagnetic"}, "notes_on_the_results": {"notes": ["By Löwdin's projections, Co1's d orbitals hold 7.04 electrons, and dxy + dx²−y² − (dxz + dyz)/2 − dz² is +0.45, with z along the axis of Vzz; Co2's d orbitals hold 7.04 electrons, and dxy + dx²−y² − (dxz + dyz)/2 − dz² is +0.43, with z along the axis of Vzz. These counts move charge from anions to cations, so they compare only between sites with like neighbours, and to about 0.03 electron. A positive imbalance makes Vzz more positive, but uneven p orbitals, which aren't counted, often outweigh it.", "The gradients are those of the magnetic state, whose order, uneven filling of the orbitals or slight distortion can give a site a gradient or an asymmetry that the structure's symmetry forbids. Where it makes a site's atoms differ, the largest is given. Vzz runs from ±11.8 to 12.3 at Co2 and from +10.0 to +10.3 at O3. An NQR line leaves out the hyperfine field of that order, which would split it.", "Where the asymmetry is near 1, Vzz's sign and axis say little.", "The remaining notes are on the crystal's structure and ground state.", "The crystal's structure is within 0.1 Å of space group Fd-3m.", "The crystal's relaxation began in space group Fd-3m with 22 atoms in the primitive cell, and didn't keep that symmetry.", "Its opposed Co moments are equal, as in an antiferromagnet, and it counts as ferrimagnetic only because no symmetry relates their sites.", "The electrons with a U may settle in several states, and this is the lowest that a search found in this cell."]}, "run_times": {"this_property": ["r²SCAN+U single point with electric field gradients (22 atoms, 180 k-points, spin-polarised): 1.8 min on 16 vCPUs (Intel Xeon).", "r²SCAN+U single point (22 atoms, 180 k-points, spin-polarised): 97 s on 16 vCPUs (AMD EPYC).", "Together these used 54 vCPU-minutes."]}}